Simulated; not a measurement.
{"subject": "Segregation of N as an interstitial to the coincidence interface of Si-terminated CoSi2(111) with Ru(0001)", "series": ["Guests as interstitials at the coincidence interface of Si-terminated CoSi2(111) with Ru(0001), in which the guest changes", "N as an interstitial at the interfaces of CoSi2 (fluorite), in which the other material or the faces that meet changes"], "method": "Plane-wave PAW r²SCAN, at a cutoff of 510 eV, with no spin–orbit coupling, zero-point energy or entropy. The periodic cell has 157 sites and one guest for every 0.86 nm² of the interface, 9.9 Å from its images. Its size is fixed, and its second interface, whose atoms are held, is 15.3 Å away across the CoSi2. The learned potential PET-MAD proposed forms at the interface from 66 starts. r²SCAN relaxed 7 of those forms, mostly the likeliest to be lowest. The perfect crystal, in a cell of 96 sites, was searched likewise. The potential also started the guest on the host's sites, with that atom pushed into a hole or onto the face, and in further holes. Forms that DFT found lower from those are included. Throughout, the perfect crystal included, the guest is an added atom. It may prefer another sort of site, which isn't compared here. A guest beside a vacancy wasn't tried, and a large one may lie lower there. Nor was it tried on the sites of the Ru or inside that, where it may lie lower. Relaxations ran to 0.015 eV/Å, looser than the program's default, on 4 k-points with a Gaussian smearing of 0.25 eV. Each energy is a single point on 27 k-points, at a smearing of 0.15 eV, with a search for lower electronic states, extrapolated to no smearing. In those the program solves a few k-points and interpolates to the rest, which isn't its default, and the search's trials take a coarser mesh. The other cells' meshes are about as dense. The other methods are such single points on r²SCAN's lowest structures, scaled to their own volume of CoSi2: PBEsol (480 eV, lengths × 0.9993) and RPBE (480 eV, lengths × 1.0144). Neighbours are an element's atoms up to 1.25 times as far as its nearest. A segregation energy is a form's energy less that of the guest's lowest form in the perfect crystal, so a negative one means that the interface binds it. The perfect crystal's lowest form was also relaxed in r²SCAN in a cell of 324 sites. That changes its lowest energy by -0.11 eV in r²SCAN, and the segregation energies count from there. PBEsol and RPBE take r²SCAN's change. Whether the guest would dissolve or precipitate isn't tested.", "known_errors": "In our tests on 6 cases at interfaces, twice the area moved the lowest segregation energy by 0.04 eV on average (8% of the mean size, and at most 0.11 eV), and the change in the work of separation by 0.07 eV on average (8% of the mean size, and at most 0.18 eV). Harder searches on other potentials found a form over 0.05 eV lower, in the bulk or at the interface, in none of 20 random cases, and on the faces in 4 of 20. None of those tests had a compound wire or SiO2. An added guest in a conducting compound has many forms. ", "lab_check": "Too few measurements could be compared to pass or fail our segregation energies at interfaces. Against the only one, a loosely measured enthalpy at Al's interface with Al₂O₃, r²SCAN bound the guest too weakly, by 57% of the measured size.", "clean_interface": {"method": "r²SCAN", "surface_cells_of_wire_and_partner": [7, 13], "angle_between_their_shortest_lattice_vectors_deg": 5.2, "wire_strain_percent": 0, "partner_principal_strains_percent": [2.0, 2.0], "wire_thickness_A": 15.3, "partner_thickness_A": 8.5, "wire_atoms_in_a_full_layer": 21, "wire_atoms_added_at_the_interface": 0, "wires_outer_layers": [{"atoms": 21, "spacing_from_the_partners_first_layer_A": 2.6}], "pairs_across_the_interface": {"Co-Ru": {"shortest_A": 2.7, "within_3.26_A": {"pairs_per_nm2": 17.5, "mean_A": 2.77}}, "Si-Ru": {"shortest_A": 2.28, "within_3.08_A": {"pairs_per_nm2": 29.2, "mean_A": 2.61}}}, "a_layer_of_the_wire": "It has 3 planes, over which its values are means. The outermost plane is 1.89 Å from the partner's first layer.", "work_of_separation_J_m2": 3.85, "work_of_parting_one_layer_within_the_wire_J_m2": 3.13, "found_by": "learned potentials' searches over translations and the number of the wire's formula units, with the lowest forms relaxed in r²SCAN. The orientation and termination were chosen, and the interface was kept sharp."}, "doubts": ["Some of these results are doubtful; see the notes after them."], "in_the_perfect_crystal": [{"form": "near a site of Co, whose atom it has pushed into a hole", "r²SCAN": {"site_without_the_guest": {"neighbours": "8 Si at a mean 2.30 Å", "Voronoi_volume_A3": 10.6}, "guest_to_the_pushed_atom_A": 3.38, "guest_off_that_site_A": 0.86, "guest_to_neighbours_A": {"Si": [1.92, 1.92, 1.92, 1.92]}, "guest_Voronoi_volume_A3": 11.3, "largest_move_of_the_host_but_for_the_pushed_atom_A": 0.18, "guest_Bader_charge_e": -2.34}}, {"form": "interstitial", "r²SCAN": {"nearest_site_of_the_clean_cell_A": 1.33, "guest_to_neighbours_A": {"Si": [1.66, 1.66], "Co": [1.92, 1.92]}, "guest_Voronoi_volume_A3": 10.2, "largest_move_of_the_host_A": 0.33, "guest_Bader_charge_e": -2.16, "above_the_lowest_eV": 0.19}}], "at_the_interface": [{"form": "interstitial, 1.7 Å from the plane, towards the Ru", "such_places_per_nm2": 3.5, "r²SCAN": {"nearest_site_of_the_clean_cell_A": 1.81, "guest_to_neighbours_A": {"Ru": [1.95, 1.95, 1.97, 2.05, 2.11, 2.19]}, "guest_Voronoi_volume_A3": 8.5, "largest_move_of_the_host_A": 0.16, "guest_Bader_charge_e": -1.1, "segregation_energy_eV": -0.62}}, {"form": "interstitial, 2.3 Å from the plane", "such_places_per_nm2": 3.5, "r²SCAN": {"nearest_site_of_the_clean_cell_A": 1.18, "guest_to_neighbours_A": {"Si": [1.79, 1.81, 1.83], "Co": [1.99]}, "guest_Voronoi_volume_A3": 10.3, "largest_move_of_the_host_A": 0.91, "guest_Bader_charge_e": -2.24, "segregation_energy_eV": -0.62}}, {"form": "interstitial, on the plane", "such_places_per_nm2": 3.5, "r²SCAN": {"nearest_site_of_the_clean_cell_A": 1.32, "guest_to_neighbours_A": {"Si": [1.76], "Ru": [1.9, 1.98, 2.03], "Co": [2.02]}, "guest_Voronoi_volume_A3": 9.1, "largest_move_of_the_host_A": 0.44, "guest_Bader_charge_e": -1.49, "segregation_energy_eV": -0.58}}, {"form": "interstitial, 2.5 Å from the plane", "such_places_per_nm2": 3.5, "r²SCAN": {"nearest_site_of_the_clean_cell_A": 1.32, "guest_to_neighbours_A": {"Si": [1.81, 1.86, 1.86], "Co": [1.88]}, "guest_Voronoi_volume_A3": 10.0, "largest_move_of_the_host_A": 0.66, "guest_Bader_charge_e": -2.2, "segregation_energy_eV": -0.56}}, {"form": "interstitial, on the plane", "such_places_per_nm2": 3.5, "r²SCAN": {"nearest_site_of_the_clean_cell_A": 1.3, "guest_to_neighbours_A": {"Si": [1.78], "Ru": [1.89, 2.0, 2.02], "Co": [2.08]}, "guest_Voronoi_volume_A3": 9.4, "largest_move_of_the_host_A": 0.5, "guest_Bader_charge_e": -1.43, "segregation_energy_eV": -0.34}}, {"form": "interstitial, on the plane", "such_places_per_nm2": 3.5, "r²SCAN": {"nearest_site_of_the_clean_cell_A": 1.55, "guest_to_neighbours_A": {"Si": [1.88], "Co": [1.9], "Ru": [1.95, 1.96, 1.99]}, "guest_Voronoi_volume_A3": 8.9, "largest_move_of_the_host_A": 0.55, "guest_Bader_charge_e": -1.39, "segregation_energy_eV": -0.31}}], "lowest_form": {"segregation_energy_eV": {"r²SCAN": -0.62, "PBEsol": -0.67}, "agreement": "The methods agree on the sign. In r²SCAN and PBEsol the interface binds the guest. They span 0.05 eV, or 7% of the largest."}, "cohesion": {"method": "The cell is parted between its two materials by 13 Å of vacuum, with a dipole correction, and relaxed. The change in the work of separation is the guest's energy on the faces less that in its lowest form at the interface (Rice and Wang's measure), so a positive one strengthens it and a negative one embrittles it. This is ideal brittle parting, with no plasticity, and it matters only as far as the guest gathers there. r²SCAN relaxed 8 of the potential's forms on the faces. The two materials stay joined at the cell's second interface.", "lab_check": "This sort missed its lab check, of the sign of a guest's effect on adhesion. With the guest in the lowest form that counted on either face, r²SCAN (in some cases r²SCAN+rVV10) had the right sign in 12 of 13 cases where it lowers a measured adhesion, and in 6 of 11 where it raises one (3 of 11 before we found values on oxides' faces unsound, and stopped counting them). With the guest kept on the wire's face those were 9 of 13 and 9 of 11. Most of the measurements are loose, and a bare face can be far more reactive than a real one.", "with_the_guest_on_the_face_of_the_wire": {"form": "added, 0.6 Å beyond the outermost plane of the face of CoSi2, near a site of Co, whose atom it has pushed out", "r²SCAN": {"site_without_the_guest": {"neighbours": "7 Si at a mean 2.28 Å"}, "guest_to_the_pushed_atom_A": 3.48, "guest_off_that_site_A": 1.22, "guest_to_neighbours_A": {"Si": [1.82, 1.83, 1.84]}, "largest_move_of_the_host_but_for_the_pushed_atom_A": 0.45, "guest_Bader_charge_e": -2.22, "change_in_work_function_eV": -0.11}}, "with_the_guest_on_the_face_of_the_other_material": {"form": "added, 1.0 Å beyond the outermost plane of the face of Ru", "r²SCAN": {"guest_to_neighbours_A": {"Ru": [1.91, 1.91, 1.91]}, "largest_move_of_the_host_A": 0.11, "guest_Bader_charge_e": -0.94, "change_in_work_function_eV": 0.12, "segregation_energy_eV": -2.69}, "change_in_work_of_separation_eV_per_guest": {"r²SCAN": -2.08, "PBEsol": -2.0}}, "notes_on_the_results": {"doubts": ["The clean CoSi2 parts more easily within itself, so this isn't where the joint would break, and its own atoms may also gain by staying on the other face."]}}, "structure": {"about": "The lowest form at the interface, relaxed in r²SCAN, in Å, from the guest outwards. The interface is normal to z.", "cell": [[9.396, 3.255, 0.0], [-7.517, 6.51, 0.0], [5.638, -1.085, 23.791]], "atoms": "N 0.00 0.00 0.00; Ru -0.01 1.70 -0.96; Ru -1.29 -1.07 -1.00; Ru 1.61 -0.76 -0.84; Ru -1.46 0.69 1.27; Ru 0.19 -1.63 1.33; Ru 1.48 0.94 1.31; Si -1.40 0.68 -2.78; Ru -2.93 1.38 -0.94; Ru 0.35 -3.32 -0.66; Ru -0.24 3.14 1.33; Ru -2.56 -1.88 1.31; Ru 2.82 1.89 -0.77; Si 2.20 0.68 -2.71; Ru 3.03 -1.31 1.34; Si 0.47 -2.38 -2.74; Ru -0.09 1.53 3.42; Ru -1.25 -0.88 3.42; Ru 1.52 -0.67 3.45; Co 0.46 1.76 -3.59; Co -1.34 -1.46 -3.61; Ru -4.00 -1.16 -0.77; Ru -4.03 0.41 1.30; Ru -1.60 3.86 -0.78; Ru 3.06 -2.88 -0.72; Ru -2.94 2.88 1.27; Ru 1.18 4.10 -0.62; Ru -2.40 -3.53 -0.73; Co 2.50 -1.54 -3.19; Si 0.55 -0.40 -4.30; Ru -0.97 -4.07 1.38; Ru 2.54 3.33 1.39; Ru 1.83 -3.77 1.39; Ru 4.13 1.11 1.31; Ru 4.27 -0.43 -1.41; Ru 0.34 -3.14 3.36; Ru -2.76 1.32 3.46; Si 0.36 3.80 -2.74; Ru 2.72 1.78 3.44; Si -3.12 -2.42 -2.69; Co -3.24 1.70 -3.61; Ru 1.06 4.05 3.34; Si -1.40 2.88 -4.29; Ru -3.98 -1.18 3.45; Si -3.27 -0.47 -4.30; Ru 3.15 -2.88 3.42; Ru 4.27 -0.42 3.50; Si -3.14 3.72 -2.68; Si 2.41 2.87 -4.14; Si -4.92 0.60 -2.71; Ru 0.13 -1.62 5.45; Si -1.34 -3.69 -4.15; Ru 1.37 0.97 5.50; Ru -5.63 1.14 -0.61; Ru 5.66 -1.09 1.32; Si 4.28 -0.42 -4.15; Si 0.50 1.75 -5.82; Si -1.37 -1.50 -5.83; Ru -1.37 0.66 6.07; Ru -0.15 3.10 5.45; Co -5.18 -1.57 -3.19; Si 2.41 -1.52 -5.63; Ru -2.47 -1.87 5.50; Ru 2.90 -1.39 5.61; Ru -5.51 1.07 3.32; Co 0.56 -0.44 -6.54; Ru 1.71 -3.88 5.34; Ru -4.10 0.49 5.45; Ru 2.55 3.51 5.34; Si -3.25 1.75 -5.83; Co 6.13 -1.41 -3.19; Ru 4.12 1.23 5.61; Si -5.16 2.83 -4.15; Co -1.37 2.88 -6.53; Ru 5.85 -2.68 3.45; Co -3.29 -0.44 -6.54; Si -1.37 0.67 -7.27; Si 0.72 -0.44 7.40; Co -1.35 -3.72 -6.43; Si 2.43 0.69 -7.23; Co 4.27 -0.42 -6.41; Si 0.50 -2.61 -7.27; Ru 6.96 -0.19 3.42; Si -5.15 -1.52 -5.63; Co -7.00 1.75 -3.02; Ru 4.50 -3.64 5.50; Co 0.41 1.77 7.89; Co -1.30 -1.44 7.89; Si -1.47 3.02 7.40; Ru 5.78 -1.13 5.61; Si -3.37 -0.61 7.40; Si 2.43 2.60 7.43; Si 0.54 3.92 -7.27; Si -3.24 -2.63 -7.24; Si 6.15 -1.48 -5.63; Si 4.27 -0.43 7.41; Si 2.56 -3.54 7.43; Co -3.23 1.64 7.89; Co -5.18 2.85 -6.43; Co 2.45 -1.51 8.30; Si 0.51 -0.43 -8.82; Si -3.29 3.94 -7.24; Si -5.14 0.69 -7.27; Si -1.37 0.66 8.86; Co 0.51 -4.77 7.73; Si -7.00 1.75 -5.58; Si 0.51 -2.63 8.85; Si 2.33 0.65 9.00; Si -1.37 2.84 -8.81; Si -3.26 -0.42 -8.82; Co 4.23 1.69 8.30; Co -6.98 -0.39 -6.42; Si -1.37 -3.68 -8.76; Co -1.37 0.66 -9.55; Si 4.27 -0.42 -8.74; Co 2.40 0.66 -9.53; Co 0.51 -2.61 -9.56; Ru 8.54 -0.91 5.34; Si -5.16 0.67 8.85; Si 4.30 -2.64 9.00; Co -3.26 -2.60 -9.53; Co 6.12 -1.46 8.30; Si 0.52 1.75 -10.27; Si -1.38 -1.51 -10.28; Si 0.49 1.76 10.33; Si -1.35 -1.50 10.33; Si -5.13 2.83 -8.76; Si 2.39 -1.51 -10.33; Si 7.81 -0.36 7.43; Co -3.25 3.93 -9.53; Co -5.14 0.67 -9.56; Si 2.39 -1.51 10.52; Si -3.25 1.76 -10.28; Si 6.17 0.70 9.00; Si -3.25 1.72 10.33; Co -1.37 0.66 11.12; Si -7.00 -0.42 -8.76; Co 0.48 -2.63 11.13; Si 4.26 1.74 10.52; Co 2.34 0.68 11.23; Si -1.37 5.01 -10.33; Si -5.13 -1.51 -10.33; Si -1.37 0.66 -11.82; Si 2.40 0.63 -11.82; Si 0.54 -2.61 -11.85; Si 8.05 -2.59 8.85; Si 6.15 -1.51 10.52; Co -5.14 0.70 11.13; Co 4.27 -2.65 11.23; Si -3.28 -2.60 -11.82; Si -7.01 1.75 -10.35; Co 6.19 0.68 11.23; Si -3.24 3.94 -11.82; Si -5.16 0.64 -11.85; Co -8.88 0.67 -9.56; Co 8.07 -2.61 11.13; Si 9.90 -1.51 10.28; Si -8.89 0.70 -11.85"}, "notes_on_the_results": {"doubts": ["In its lowest form at the interface the guest has slipped into or just under the first layer of the Ru, and deeper places there may be lower still.", "In RPBE, at the interface, there's no value. Another form or spin state lies over 0.05 eV below r²SCAN's lowest there, in that method."]}, "run_times": ["relaxations with the learned potential PET-MAD, which propose the guest's sites, 4 runs (96 to 157 atoms): 186 to 272 s each on 16 vCPUs (AMD EPYC).", "r²SCAN relaxation, 22 runs (96 to 158 atoms): 49 to 739 s each on 8 vCPUs (AMD EPYC, Intel Xeon).", "r²SCAN single point, with a search for lower electronic states, in the DFT code, 5 runs (96 to 97 atoms): 340 to 565 s each on 8 vCPUs (AMD EPYC).", "PBEsol stresses of the perfect crystal, for its lattice, in the DFT code (3 atoms): 6 s on 16 vCPUs (AMD EPYC).", "PBEsol single point, with a search for lower electronic states, in the DFT code, 2 runs (96 to 97 atoms): 178 to 275 s each on 8 vCPUs (AMD EPYC).", "RPBE stresses of the perfect crystal, for its lattice, in the DFT code (3 atoms): 6 s on 16 vCPUs (AMD EPYC).", "RPBE single point, with a search for lower electronic states, in the DFT code, 2 runs (96 to 97 atoms): 186 to 225 s each on 8 vCPUs (AMD EPYC).", "r²SCAN single point, with a search for lower electronic states, in the DFT code, 10 runs (157 to 158 atoms): 691 to 3,231 s each on 16 vCPUs (AMD EPYC, Intel Xeon).", "PBEsol single point, with a search for lower electronic states, in the DFT code, 3 runs (158 atoms): 585 to 689 s each on 16 vCPUs (AMD EPYC, Intel Xeon 6975P-C).", "PBEsol single point, with a search for lower electronic states, in the DFT code, 2 runs (157 atoms): 28 to 32 s each on one H200.", "RPBE single point, with a search for lower electronic states, in the DFT code, 3 runs (158 atoms): 365 to 974 s each on 16 vCPUs (AMD EPYC, AMD EPYC 9R45, Intel Xeon).", "RPBE single point, with a search for lower electronic states, in the DFT code, 2 runs (157 atoms): 29 to 32 s each on one H200.", "r²SCAN relaxation (157 atoms): 15 s on one H200.", "r²SCAN relaxation, 11 runs (157 to 158 atoms): 297 to 1,249 s each on 16 vCPUs (AMD EPYC, AMD EPYC 9R45, Intel Xeon, Intel Xeon 6975P-C).", "r²SCAN relaxation, 4 runs (157 to 325 atoms): 18 to 22 s each on one H100.", "r²SCAN single point, with a search for lower electronic states, in the DFT code, 3 runs (158 to 325 atoms): 81 to 93 s each on one H100.", "PBEsol single point, with a search for lower electronic states, in the DFT code (158 atoms): 35 s on one H100.", "RPBE single point, with a search for lower electronic states, in the DFT code (158 atoms): 39 s on one H100."]}